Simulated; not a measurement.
{"formula": "CoRh3Ir12", "space_group": "P4/mmm", "property": "band gap", "method": {"name": "HSE06, without phonons or spin–orbit coupling", "program": "dft", "known_error": "In our tests HSE06 closed several narrow gaps, of up to 0.3 eV, and an optical one of 0.75 eV. A zero can also be false where the real crystal has a lower symmetry."}, "notes": ["The remaining notes are on the crystal's structure and ground state.", "r²SCAN puts the magnetic metals Cr, Fe and Co too low in energy beside many of their compounds, so one that has been made can seem unstable, most of all where that element is among its competing phases.", "r²SCAN can give a metal moments that are too large, or that the real one lacks, and can choose the wrong order."], "values": {"band_gap_eV": 0.0}, "structure": {"cell": {"a": 3.822, "c": 15.27}, "sites": [["Co", "1a", 0, 0, 0], ["Rh", "1b", 0, 0, 0.5], ["Rh", "2g", 0, 0, 0.2485], ["Ir", "1c", 0.5, 0.5, 0], ["Ir", "1d", 0.5, 0.5, 0.5], ["Ir", "2h", 0.5, 0.5, 0.2488], ["Ir", "4i", 0, 0.5, 0.1228], ["Ir", "4i", 0, 0.5, 0.374]], "relaxed_in": "r²SCAN", "starting_structure": "a calculated one from the Alexandria database"}, "ground_state": {"method": "r²SCAN", "program": "dft", "energy_above_hull_meV_per_atom": 19, "band_gap_eV": 0.0, "band_gap_with_spin_orbit_eV": 0.0, "magnetic_order": "antiferromagnetic"}, "run_times": {"this_property": ["HSE06 single point with band energies (32 atoms, 24 k-points, bands at 13 k-points, spin-polarised): 3.4 min on 32 vCPUs (Intel Xeon).", "HSE06 single point (32 atoms, 24 k-points, spin-polarised): 6.0 min on 16 vCPUs (Intel Xeon).", "Together these used 3.4 vCPU-hours."]}}